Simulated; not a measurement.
{"formula": "V2W5Mo5", "space_group": "C2/m", "property": "plasma frequency and Fermi velocity", "method": {"name": "r²SCAN", "program": "The DFT code and BoltzTraP2 26.3.1", "known_error": "In our tests on 28 metals, its plasma frequencies missed the measured ones by 13% in the median and were mostly too high, most of all in the magnets Fe and FeSn, at 1.7 and 2.6 times the measured."}, "notes": ["The sums over the Fermi surface are at 300 K, without spin–orbit coupling. The plasma frequency is Drude's, unscreened. All electrons are taken to have one mean free path λ, which isn't calculated. Correlations that make electrons heavier are left out."], "caution": "Some of these results are doubtful; see the notes after them.", "values": {"plasma_frequency_eV": 6.51, "rms_fermi_velocity_1e5_m_per_s": 7.58, "resistivity_times_mean_free_path_1e-16_ohm_m2": 9.36, "lowest_plasma_frequency_eV": 6.21, "highest_plasma_frequency_eV": 6.67, "resistivity_times_mean_free_path_along_best_axis_1e-16_ohm_m2": 9.08, "resistivity_times_mean_free_path_along_worst_axis_1e-16_ohm_m2": 9.96}, "structure": {"cell": {"a": 13.279, "b": 4.428, "c": 7.659, "beta": 125.21}, "sites": [["V", "4i", 0.1677, 0, 0.8365], ["W", "2a", 0, 0, 0], ["W", "4i", 0.083, 0, 0.4187], ["W", "4i", 0.2506, 0, 0.2487], ["Mo", "2d", 0, 0.5, 0.5], ["Mo", "4i", 0.3331, 0, 0.6682], ["Mo", "4i", 0.4139, 0, 0.0829]], "relaxed_in": "r²SCAN", "starting_structure": "a calculated one from the Alexandria database"}, "ground_state": {"method": "r²SCAN", "program": "dft", "energy_above_hull_meV_per_atom": 12, "magnetic_order": "none"}, "notes_on_the_results": {"notes": ["The plasma frequency is 6.67 eV along b, 6.63 at 10° from c and 6.21 at 10° from the normal to the bc plane, with a root mean square of 6.51. On their own k-mesh, these sums have 0.43 states per eV and atom at the Fermi level.", "The resistivity times λ is 9.96 × 10⁻¹⁶ Ω m² at 10° from the normal to the bc plane and 9.08 across that direction, with a harmonic mean of 9.36.", "A check of the slopes at some points suggests that the interpolation makes the plasma frequency about 4% too low."]}, "run_times": {"this_property": ["r²SCAN single point with band energies, 16 runs (12 atoms, 270 k-points): from 13 s (bands at 119 k-points) to 46 s (bands at 1,120 k-points) on 16 vCPUs (AMD EPYC), summing to 8.5 min.", "BoltzTraP2, band interpolation and Boltzmann transport, 4 runs (12 atoms): from 9 s (7 bands, 119 irreducible k-points) to 35 s (8 bands, 2,240 irreducible k-points) on 4 vCPUs (AMD EPYC), summing to 69 s.", "BoltzTraP2, band interpolation and Boltzmann transport (12 atoms, 8 bands, 7,352 irreducible k-points): 2.9 min on 32 vCPUs (AMD EPYC).", "Together these used 3.9 vCPU-hours."]}}